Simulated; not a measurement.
{"formula": "LaScSe2", "space_group": "R-3m", "property": "Bader charges", "method": {"name": "r²SCAN, with Bader's analysis of the density", "program": "our DFT code", "known_error": "In our tests on over 100 crystals, our DFT code's and VASP's mean charges of an element differed by 0.01 e in the median, and by about 0.3 e at most, in perchlorates, where our DFT code's match a calculation with all the electrons."}, "notes": ["A Bader charge is not an oxidation state: in a salt it's usually smaller, and in an alloy it also counts how the atoms share the space.", "Our own script averages the atoms' charges, and gives any maximum of the density on a bond between two like atoms of a non-metal or metalloid to those atoms.", "Electrons between the atoms, as in an electride, count as an atom's unless the density has a maximum there."], "structure": {"cell": {"a": 4.023, "c": 20.672}, "sites": [["La", "3a", 0, 0, 0], ["Sc", "3b", 0, 0, 0.5], ["Se", "6c", 0, 0, 0.2383]], "relaxed_in": "r²SCAN", "starting_structure": "a calculated one from the Alexandria database"}, "values": {"mean_charges_e": {"La": 1.42, "Sc": 1.63, "Se": -1.53}, "mean_basin_volumes_Å3": {"La": 23.8, "Sc": 11.7, "Se": 30.5}}, "ground_state": {"method": "r²SCAN", "program": "our DFT code", "energy_above_hull_meV_per_atom": 42, "magnetic_order": "none"}, "run_times": {"this_property": ["Our DFT code, r²SCAN single point with Bader charges (4 atoms, 2,704 k-points): 30 s on 4 vCPUs (AMD EPYC)."]}}